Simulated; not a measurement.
{"formula": "Ba2ReO5", "space_group": "Pnma", "property": "relaxed structure and formation energy", "method": {"name": "r²SCAN", "program": "dft", "known_error": "On oxides and halides in our tests, it missed measured formation enthalpies by 0.07 eV per atom and volumes by 1% on average. Its competing phases and elements may have used one too. Put on one zero, their energies agreed within 0.13 meV per atom in nine of ten, but about one magnetic run in fifty ended in another state."}, "notes": ["A learned potential took the relaxation's first steps, and DFT finished it. No distortion of lower symmetry was looked for, except any that an order of spins or orbitals brings, so the crystal may be unstable against one.", "The values with spin–orbit coupling rest on a further run, with no atom moved and the spins started along c. All the others leave it out.", "The hull is built from a list of measured and predicted phases of these elements, in the same method. Most of those were relaxed by a learned potential and then loosely by DFT, which in a few left the potential's cell as it was.", "In our tests the cohesive energies of 22 transition metals missed by 0.4 eV per atom on average, and a compound carries its elements' errors in proportion.", "A label such as Ba1 counts that element's sites, in the structure's order.", "The formation energy is relative to bcc Ba, hcp Re and O₂ molecules.", "Our list of phases has no other structure of this formula, so none was compared.", "The magnetic orders were compared without spin–orbit coupling, which is strong on Re, and can change which is lowest.", "r²SCAN can choose the wrong magnetic order, or give one to a crystal that really has none."], "caution": "Some of these results are doubtful; see the notes after them.", "values": {"formation_energy_eV_per_atom": -2.585, "energy_above_hull_meV_per_atom": 0, "cohesive_energy_eV_per_atom": 5.81, "band_gap_eV": 0.13, "gap_is_direct": false, "least_direct_gap_eV": 0.18, "density_g_per_cm3": 7.38, "volume_Å3_per_atom": 15.22, "magnetic_order": "antiferromagnetic", "kind_of_order_is_decided_in_this_method": true, "net_moment_μB_per_formula_unit": 0.0, "formation_energy_with_spin_orbit_eV_per_atom": -2.581, "band_gap_with_spin_orbit_eV": 0.1, "dimensions_of_bonding": 3, "is_polar": false, "nearest_neighbours_Å": {"Re–O": 1.81, "Ba–O": 2.64}, "neighbours": {"Ba1": "10 O at 2.64 to 2.92 Å", "Ba2": "10 O at 2.70 to 2.96 Å [1 more O at 3.45 Å]", "Re": "6 O at 1.81 to 2.07 Å [ReO₆ octahedron, uneven bonds, angles 85 to 97°]", "O1": "2 Re at 2.07 Å (180° apart) and 4 Ba (2 at 2.83 and 2 at 2.96 Å)", "O2, O3 and O4": "1 Re at 1.81 to 1.89 Å and 4 Ba at 2.64 to 2.94 Å"}, "shortest_distances_of_other_pairs_Å": {"Ba–Re": 3.49, "Ba–Ba": 3.77}, "lowest_mixture_of_other_formulas": [{"formula": "Ba11Re4O24", "space_group": "I4_1/a", "share_of_atoms": 0.542, "formation_energy_eV_per_atom": -2.668, "structure_is_by_analogy": true}, {"formula": "Ba3Re2O9", "space_group": "R-3m", "share_of_atoms": 0.389, "formation_energy_eV_per_atom": -2.509, "structure_is_from": "the Materials Project"}, {"formula": "BaReO3", "space_group": "C2/m", "share_of_atoms": 0.069, "formation_energy_eV_per_atom": -2.357, "structure_is_from": "our own calculations"}], "energy_above_that_mixture_meV_per_atom": -1}, "measured": ["Measured at an unlisted temperature: a = 7.323 Å, b = 5.774 Å and c = 11.412 Å (Cheetham and Thomas, Journal of Solid State Chemistry 71, 61, 1987; COD 1529756). The relaxed volume is 0.9% larger. In the measured cell, the relaxed fractional coordinates put every atom within 0.06 Å of its measured place.", "Measured: volume 15.08 Å³/atom (diffraction)."], "structure": {"cell": {"a": 7.31, "b": 5.817, "c": 11.452}, "sites": [["Ba", "4c", 0.0315, 0.25, 0.2106], ["Ba", "4c", 0.3313, 0.25, 0.9224], ["Re", "4c", 0.3261, 0.25, 0.5646], ["O", "4a", 0, 0, 0], ["O", "4c", 0.226, 0.25, 0.4123], ["O", "4c", 0.4765, 0.25, 0.69], ["O", "8d", 0.1702, 0.0139, 0.6167]], "relaxed_in": "r²SCAN", "before_relaxation": {"source": "a measured one from the Crystallography Open Database", "space_group": "Pnma", "cell": {"a": 7.323, "b": 5.774, "c": 11.412}, "sites": [["Ba", "4c", 0.0252, 0.25, 0.2136], ["Ba", "4c", 0.3319, 0.25, 0.9213], ["Re", "4c", 0.3261, 0.25, 0.5664], ["O", "4a", 0, 0, 0], ["O", "4c", 0.2218, 0.25, 0.4136], ["O", "4c", 0.4771, 0.25, 0.692], ["O", "8d", 0.1728, 0.0123, 0.6189]]}}, "notes_on_the_results": {"notes": ["Through its 10 O, Ba1 shares faces with 7 Ba and 3 Re, an edge with 1 Ba, and corners with 6 Ba and 3 Re. Through its 10 O, Ba2 shares faces with 5 Ba and 3 Re, edges with 3 Ba and 1 Re, and corners with 8 Ba and 1 Re. Through its 6 O, Re shares faces with 6 Ba, an edge with 1 Ba, and corners with 4 Ba and 2 Re (Re–O–Re 180°).", "The relaxed crystal is itself among the listed phases, one from the Materials Project, and the Materials Project or the COD lists a sample in its space group.", "Against the structure on which the magnetic orders were first compared, the lowest one's relaxation strains the crystal by up to 2.0% and shifts atoms by up to 0.07 Å.", "The band gap is indirect, from a point near k = (0.42, 0.5, 0.46) to the zone-boundary point k = (0, 0.5, 0.5). The least direct gap lies at the zone-boundary point k = (0, 0.5, 0.5). Here k is in the reciprocal axes of the conventional cell.", "Spin–orbit coupling changes the gap by at most a third, and on average narrows the direct gaps by under a third of the least one, so the bands are taken not to be inverted by it.", "Without a U, the gap in r²SCAN of a compound with moments on an open d shell can be several times too narrow."]}, "run_times": {"relaxation_and_ground_state": ["The learned potential PET-MAD, first guess at the structure, which DFT may not use (32 atoms): 12 s on 4 vCPUs (Intel Xeon).", "r²SCAN single point (32 atoms, 24 k-points, spin-polarised): 58 s on 4 vCPUs (AMD EPYC).", "r²SCAN single point, 14 runs: from 10 s (32 atoms, 72 k-points, light settings) to 53 s (32 atoms, 72 k-points, spin-polarised, light settings) on 16 vCPUs (AMD EPYC), summing to 8.9 min.", "r²SCAN relaxation, 5 runs (spin-polarised): from 52 s (32 atoms, 80 k-points, 6 steps) to 5.5 min (64 atoms, 48 k-points, 10 steps) on 16 vCPUs (AMD EPYC), summing to 11 min.", "r²SCAN single point with band energies, 3 runs (32 atoms, spin-polarised): from 42 s (36 k-points, bands at 13 k-points) to 2.0 min (80 k-points, bands at 36 k-points) on 16 vCPUs (AMD EPYC), summing to 4.7 min.", "r²SCAN+SOC single point with band energies, 2 runs (32 atoms, 36 k-points): 7.0 min (bands at 13 k-points) and 62 min (with a search for the band edges over many further k-points) on 16 vCPUs (AMD EPYC).", "Together these used 25 vCPU-hours."]}}